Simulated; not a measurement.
{"formula": "CaScB4", "space_group": "P6/mmm", "property": "electric field gradients and quadrupole couplings", "method": {"name": "r²SCAN", "program": "dft", "known_error": "In our tests on 74 crystals, 83 quadrupole couplings of various elements lay typically 10% from the measured ones, and within 25% four times in five, though small ones can be far off."}, "notes": ["The gradients are for atoms at rest. Vzz is the tensor's principal value of largest size. A coupling is the size of eQVzz/h, for the isotope's tabulated quadrupole moment Q (Stone, IAEA, INDC(NDS)-0833, 2021)."], "caution": "Some of these results are doubtful; see the notes after them.", "values": {"sites": {"Ca": {"Vzz_1e21_V_per_m2": -3.01, "asymmetry": 0.0, "isotope": "43Ca", "quadrupole_coupling_size_MHz": 2.97, "highest_NQR_line_MHz": 0.637}, "Sc": {"Vzz_1e21_V_per_m2": 1.26, "asymmetry": 0.0, "isotope": "45Sc", "quadrupole_coupling_size_MHz": 6.69, "highest_NQR_line_MHz": 1.43}, "B": {"Vzz_1e21_V_per_m2": 0.81, "asymmetry": 0.0, "Vzz_axis": "along c", "isotope": "11B", "quadrupole_coupling_size_MHz": 0.794, "highest_NQR_line_MHz": 0.397}}}, "structure": {"cell": {"a": 3.188, "c": 7.55}, "sites": [["Ca", "1a", 0, 0, 0], ["Sc", "1b", 0, 0, 0.5], ["B", "4h", "1/3", "2/3", 0.2724]], "relaxed_in": "r²SCAN", "starting_structure": "a calculated one from the Open Quantum Materials Database"}, "ground_state": {"method": "r²SCAN", "program": "dft", "energy_above_hull_meV_per_atom": 77, "magnetic_order": "none"}, "notes_on_the_results": {"notes": ["By Löwdin's projections, B's p orbital along the axis of Vzz holds 0.87 electrons, and the two across it 0.87 each on average. These counts move charge from anions to cations, so they compare only between sites with like neighbours, and to about 0.03 electron. In our tests an imbalance of under 0.2 electron followed the gradient poorly.", "At Ca and Sc, a coarser mesh of k-points may change the gradient by up to a quarter, or by 0.04 × 10²¹ V/m² where it is small."]}, "run_times": {"this_property": ["r²SCAN single point with electric field gradients, 2 runs (6 atoms): 16 s (3,600 k-points) and 27 s (7,436 k-points) on 4 vCPUs (Intel Xeon).", "r²SCAN single point (6 atoms, 1,792 k-points): 7 s on 4 vCPUs (Intel Xeon).", "Together these used 3.3 vCPU-minutes."]}}